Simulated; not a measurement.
{"title": "A matched pair for the selective deposition of Ru: Ru(tmm)(CO)₃, with SiMe₃(NMe₂) as the inhibitor, on H-terminated Si(110) and on SiO₂", "precursor": "Ru(tmm)(CO)₃ [tricarbonyl(trimethylenemethane)ruthenium]", "inhibitor": "SiMe₃(NMe₂) [(dimethylamino)trimethylsilane]", "co-reactant": "H₂ [hydrogen]", "series": ["Selective deposition: Ru(tmm)(CO)₃ [tricarbonyl(trimethylenemethane)ruthenium], after SiMe₃(NMe₂) [(dimethylamino)trimethylsilane], on two surfaces. The first is each member in turn, and the second is amorphous SiO₂ with 4.1 OH per nm²"], "method": "Plane-wave PAW DFT, on periodic slabs. Learned potentials quenched any glass and proposed the poses and paths, and r²SCAN+rVV10 refined the lowest, so it gives the structures, bond lengths and charges. The other functionals' energies are single points on those structures, with hybrids only where the slab has a gap. A lower pose or path may exist, and only a few sorts of first reaction were searched. On a layer those were up to three sorts at what is left of the surface, and one attack on the inhibitor.", "known_errors": "Such calculations failed our test of whether they predict a measured selectivity. A kinetic rule, which we fixed beforehand, turned their energies into a call of growth on one surface, on the other, or with no selectivity. It was right for 22 of 50 published cases (44%), where always saying “no selectivity” is right for 25. Of the 25 selective cases it got 6 and had 3 backwards, and it called 9 of the other 25 selective. Where all the functionals agreed it was right for 19 of 38. On 24 further cases it got 11, as does that same guess. This tests the slabs, the energies and that rule together, and says nothing of any one energy's accuracy. The simpler comparisons of rates that are given here weren't tested themselves, and neither they nor the methods' agreement should be read as a forecast of whether or where a film grows. Each surface is one small, ideal patch, which is taken to stay as it is. A rate is that of the most reactive site that was found, however scarce, so a face with few such sites can seem as reactive as one with many. Steps, grain boundaries, dirt, later reactions, the precursor's decomposition in the gas and the growth of nuclei are left out, so a ratio of first steps' rates isn't a film's selectivity. This method's transition states missed our check against measurements: r²SCAN+rVV10 put 18 of 19, mostly of small molecules on silicon and metals, lower against the gas than experiments do, and was off by 0.38 eV on average (76% of their mean size, or 3.7 decades in a rate at 250 °C), and rev-vdW-DF2 by 0.30 eV (59%). A second check judged r²SCAN+rVV10's mean errors by pass marks that we fixed beforehand. Its measurements are mostly of small molecules, and its desorptions mostly of weakly bound ones, near 200 K. The 55 free-energy barriers to desorption from metals were 22% off, mostly too high, which passes, but is no better than guessing one value for all (rev-vdW-DF2 was 30% off, mostly too low, and misses). Without Au and Ag r²SCAN+rVV10's error is 32%, which would miss. The 31 on bare oxides and graphite were 18% off, which passes (rev-vdW-DF2 was 29% off, and misses). The 20 prefactors of desorption were 1.5 decades off, mostly too high, which only just passes, but is no better than guessing one value for all. The 16 free-energy barriers to a first reaction on metals were 26% off, mostly too low, which misses (rev-vdW-DF2 was 26% off, mostly too low, and misses). The 14 free-energy barriers to a layer's decomposition on metals were 51% off, mostly too high, which misses, and is no better than guessing one value for all (rev-vdW-DF2 was 50% off, and misses). The worst was four times too high, in a perfect layer that left its fragments no free site, and 3 more layers gave no value. The 10 chances that a precursor reacts at a collision were 4.2 decades off, too high in 8, which misses, and is no better than guessing one value for all (rev-vdW-DF2 was 4.0 decades off, too high in 8, and misses). About half of those references are our estimates from the dose that saturates a face, whereas the calculation is for its best site. The 12 chances that H₂ or CH₄ reacts at a collision with a metal were 1.6 decades off, too high in 12, which passes (rev-vdW-DF2 was 1.0 decades off, too high in 10, and passes). The 43 full layers' densities were 27% off, which misses. On metals the outcome was right for 42 of 43 molecules that react on heating, and 18 of 27 that leave whole, which misses. Another 5 of its slowest cases hadn't ended. No rate was checked for a precursor of Mo, Ru or Hf, on a native oxide, or for any precursor on a layer. The SiO₂ slab isn't in its lowest form. The values here count from the slab as it was prepared, unless they say otherwise.", "definitions": "Energies are electronic ones, in eV, with no zero-point term. A binding energy, a top and a reaction energy count from the surface and the molecule apart, and are negative where they lie lower. A reaction's top is its highest saddle, or what stands in for one, and its products may lie higher still. Its barrier is that top above the whole molecule's bound state, as it's given. No barrier was searched between that state and the gas or a path's start, so the desorption barrier is taken as the binding's size. A reaction's values are those of the site where its path was followed, and its product may lie lower at another. A table of the fastest reaction's rates takes each method's own fastest at each temperature. But on a layer each reaction's way in from the gas was followed too, and gives the top where it's the harder step. A layer's loss counts from the intact layer, with any co-reactant apart. It's that of one of the better-held molecules, so a weaker one may go sooner, and the last ones later. A method that has no value for it is given r²SCAN+rVV10's in the fates. Those and the uptakes are a freshly dosed layer's, before any co-reactant. A star marks what is bound to the surface, and ·H a molecule or ligand that has taken up a hydrogen.", "rates": {"about": "Rates are by transition-state theory, from each named method's energies on r²SCAN+rVV10's structures, with a value for each temperature. The spread is the range of the methods' logarithms. rev-vdW-DF2 and optB88-vdW are close kin, so their agreement shows little. Gases are ideal, with their translation, rigid rotation, symmetry number and spin. Calculated vibrations are r²SCAN+rVV10's harmonic ones, of the whole molecule and of the surface's light atoms that it engages. A small imaginary one counts as real, and any under 50 cm⁻¹ is raised to that. Estimated vibrations come from a rule of ours, which turns a gas's rigid motions into soft vibrations and is fitted to calculated ones, so their prefactors are only typical ones. On 919 calculated states, most of them outside that fit, it misses the free energy's thermal part by 12% on average (about 13-fold in a rate at 280 °C), and by far more with bulky ligands, so it's shifted to match a like calculated state where there is one. For a bulky precursor that is bonded or reacting on an insulator's layer, that shift instead comes from fits of ours to how tightly its structure is held, made on about 4,000 calculated states. With each face left out in turn, they miss those states' thermal part by 5% on average (about threefold in a rate at 250 °C). They're less sure in the most crowded states, and at a top that is no saddle. Every site is taken to cover 0.2 nm², to match the calculated one, to ignore its neighbours and to trap each molecule that strikes it while it's empty. Desorption follows from that by detailed balance. “At once” marks a constant over kT/h, about 10¹³ s⁻¹, where this theory fails and no spread is given. A reaction's rate is how fast an unreacted site is converted for good, if that were its only reaction. A product can fall back until its by-product leaves, or until a further step uses it up, which is assumed to take a second. Only the time that a site spends unreacted is counted, so a rate can exceed that step's. A layer's group that leaves as a molecule counts as lost only once it's in the gas. The rate includes the wait for a molecule, so it can't exceed the collisions, and methods that all reach that limit may still differ on the barrier. Tunnelling, other conformers and a weakly bound molecule's free gliding are left out, so the spread isn't the whole error. These are single steps on an ideal face, and not rates of growth.", "celsius": [150, 250, 350], "pressures_Pa": {"precursor": 10, "inhibitor": 100, "co-reactant": 100}}, "surfaces": {"H-terminated Si(110)": {"is": "Si(110), with one H on each top Si atom", "slab's_band_edges_from_the_vacuum_eV": {"r²SCAN+rVV10": {"highest_filled": -5.3, "lowest_empty": -3.23}, "HSE06-D3(BJ)": {"highest_filled": -5.52, "lowest_empty": -3.02}}}, "SiO₂": {"is": "amorphous SiO₂ with 4.1 OH per nm²", "note": "This is one patch of 1.5 nm² of one glass, whose sites differ from each other and from other patches'. It has strained small rings, and hollows about 5 Å deep.", "its_form_here": "These are the values of another form of the surface, 0.02 eV below the prepared one in r²SCAN+rVV10, to which it relaxed once a molecule was taken off.", "slab's_band_edges_from_the_vacuum_eV": {"r²SCAN+rVV10": {"highest_filled": -7.92, "lowest_empty": -1.73}, "HSE06-D3(BJ)": {"highest_filled": -8.86, "lowest_empty": -1.55}}}}, "precursor_on_the_clean_surfaces": {"H-terminated Si(110)": {"whole_molecule": {"held_by": "no bond or hydrogen bond, going by distances", "shortest_distances_Å": {"its O to the face's Si": 3.54}, "binding_energy_eV": {"r²SCAN+rVV10": -0.37, "rev-vdW-DF2": -0.35, "optB88-vdW": -0.5, "HSE06-D3(BJ)": -0.45, "ωB97M-V": -0.44, "spread": "0.15 eV (41%)"}, "vibrations": "calculated", "desorption": {"log10_rate_constant_per_second": {"r²SCAN+rVV10": ["at once", "at once", "at once"], "rev-vdW-DF2": ["at once", "at once", "at once"], "optB88-vdW": [12.1, 13.0, "at once"], "HSE06-D3(BJ)": [12.7, "at once", "at once"], "ωB97M-V": [12.8, "at once", "at once"]}}}, "fastest_reaction_by_r²SCAN+rVV10_at_250_C": {"equation": "Si–H* + Ru(tmm)(CO)₃ → Si–Ru(CO)₃(tmm·H)*", "doubts": ["Some of these results are doubtful; see the notes after them."], "sort": "addition of the face's Si–H to its tmm ligand and its Ru", "lengths_at_its_top_Å": {"Si–H, parting": 1.88, "H–C, forming": 1.39, "Ru–Si, forming": 4.05}, "reaction_energy_eV": {"r²SCAN+rVV10": -0.8, "rev-vdW-DF2": -0.69, "optB88-vdW": -0.86, "HSE06-D3(BJ)": -0.97, "ωB97M-V": -1.0, "spread": "0.31 eV (39%)"}, "vibrations": "calculated and estimated", "log10_prefactor_per_second_at_250_C": 13.1, "notes_on_the_results": {"doubts": ["A constrained structure stands in for its transition state, so its rate is rough.", "Its reaction energy is that of a lower form of the product, to which no way was calculated."]}}, "other_reactions": [{"equation": "Ru(tmm)(CO)₃ → Ru(tmm)(CO)₂* + CO", "r²SCAN+rVV10": {"reaction_energy_with_the_by_product_in_the_gas_eV": 0.77}}]}, "SiO₂": {"cell": "1.45 nm², 101 atoms before the gas, 1×1 k-points and 540 eV", "whole_molecule": {"held_by": "1 hydrogen bond between its O and the face's H", "shortest_distances_Å": {"its O to the face's H": 2.04}, "bader_charge_of_the_bound_molecule_e": 0.04, "binding_energy_eV": {"r²SCAN+rVV10": -0.86, "rev-vdW-DF2": -0.73, "optB88-vdW": -1.06, "HSE06-D3(BJ)": -0.93, "ωB97M-V": -0.89, "spread": "0.33 eV (38%)"}, "vibrations": "calculated", "desorption": {"log10_prefactor_per_second_at_250_C": 17.6, "log10_rate_constant_per_second": {"r²SCAN+rVV10": [8.8, 10.5, 11.6], "rev-vdW-DF2": [10.3, 11.7, 12.7], "optB88-vdW": [6.3, 8.5, 9.9], "HSE06-D3(BJ)": [7.9, 9.8, 11.0], "ωB97M-V": [8.4, 10.2, 11.4], "spread": [4.0, 3.2, 2.8]}}}, "fastest_reaction_by_r²SCAN+rVV10_at_250_C": {"equation": "O–H* + Ru(tmm)(CO)₃ → O–Ru(CO)₃(tmm·H)*", "doubts": ["Some of these results are doubtful; see the notes after them."], "sort": "addition of the face's O–H to its tmm ligand and its Ru", "lengths_at_its_top_Å": {"O–H, parting": 1.51, "H–C, forming": 1.3, "Ru–O, forming": 3.41}, "bader_charge_of_the_gas's_atoms_at_its_end_e": 0.73, "reaction_energy_eV": {"r²SCAN+rVV10": -1.23, "rev-vdW-DF2": -1.05, "optB88-vdW": -1.39, "HSE06-D3(BJ)": -1.19, "ωB97M-V": -1.33, "spread": "0.34 eV (28%)"}, "vibrations": "calculated", "log10_prefactor_per_second_at_250_C": 12.0, "notes_on_the_results": {"doubts": ["By r²SCAN+rVV10 at 250 °C its product mostly falls back, so its rate rests on the assumed further step, and would be higher if that is quicker.", "Its reaction energy is that of a lower form of the product, to which no way was calculated."]}}, "other_reactions": [{"equation": "Ru(tmm)(CO)₃ → Ru(tmm)(CO)₂* + CO", "doubts": ["Some of these results are doubtful; see the notes after them."], "r²SCAN+rVV10": {"reaction_energy_with_the_by_product_in_the_gas_eV": 0.93}, "notes_on_the_results": {"doubts": ["Its saddle is very loose, or another motion's."]}}]}}, "inhibitor_on_the_clean_surfaces": {"H-terminated Si(110)": {"whole_molecule": {"held_by": "no bond or hydrogen bond, going by distances", "shortest_distances_Å": {"its H to the face's H": 2.29}, "binding_energy_eV": {"r²SCAN+rVV10": -0.42, "rev-vdW-DF2": -0.44, "optB88-vdW": -0.6, "HSE06-D3(BJ)": -0.53, "ωB97M-V": -0.53, "spread": "0.18 eV (43%)"}, "vibrations": "calculated", "desorption": {"log10_rate_constant_per_second": {"r²SCAN+rVV10": ["at once", "at once", "at once"], "rev-vdW-DF2": [12.8, "at once", "at once"], "optB88-vdW": [10.9, 12.0, 12.8], "HSE06-D3(BJ)": [11.7, 12.7, "at once"], "ωB97M-V": [11.8, 12.8, "at once"]}}}, "fastest_reaction_by_r²SCAN+rVV10_at_250_C": {"equation": "Si–H* + SiMe₃(NMe₂) → Si–SiMe₃* + HNMe₂", "doubts": ["Some of these results are doubtful; see the notes after them."], "sort": "exchange of its NMe₂ with the face's Si–H", "lengths_at_its_top_Å": {"Si–H, parting": 2.86, "H–N, forming": 1.02, "Si–Si, forming": 2.67}, "reaction_energy_with_the_by_product_in_the_gas_eV": {"r²SCAN+rVV10": 0.37, "rev-vdW-DF2": 0.32, "optB88-vdW": 0.29, "HSE06-D3(BJ)": 0.13, "ωB97M-V": 0.37, "spread": "0.24 eV (65%)"}, "desorption_barrier_of_the_by_product_eV": {"r²SCAN+rVV10": 0.33, "rev-vdW-DF2": 0.32, "optB88-vdW": 0.43, "HSE06-D3(BJ)": 0.35, "ωB97M-V": 0.36, "spread": "0.11 eV (33%)"}, "vibrations": "calculated", "log10_prefactor_per_second_at_250_C": 10.1, "notes_on_the_results": {"doubts": ["A stretch of its way has no located saddle, and a higher one may lie there.", "One of its bonds parts where no saddle was located, so its saddle is that of another stage."]}}, "other_reactions": [{"equation": "Si–H* + SiMe₃(NMe₂) → Si–NMe₂* + SiHMe₃", "r²SCAN+rVV10": {"reaction_energy_with_the_by_product_in_the_gas_eV": 0.24}}]}, "SiO₂": {"cell": "1.45 nm², 101 atoms before the gas, 1×1 k-points and 540 eV", "whole_molecule": {"held_by": "1 hydrogen bond between its N and the face's H", "shortest_distances_Å": {"its N to the face's H": 1.61}, "its_most_stretched_bond": "Si–N, by 3%", "bader_charge_of_the_bound_molecule_e": 0.12, "binding_energy_eV": {"r²SCAN+rVV10": -1.08, "rev-vdW-DF2": -1.06, "optB88-vdW": -1.3, "HSE06-D3(BJ)": -1.18, "ωB97M-V": -1.06, "spread": "0.24 eV (22%)"}, "vibrations": "calculated", "desorption": {"log10_prefactor_per_second_at_250_C": 18.4, "log10_rate_constant_per_second": {"r²SCAN+rVV10": [6.5, 8.8, 10.3], "rev-vdW-DF2": [6.8, 9.0, 10.5], "optB88-vdW": [4.0, 6.7, 8.6], "HSE06-D3(BJ)": [5.4, 7.9, 9.6], "ωB97M-V": [6.9, 9.1, 10.6], "spread": [2.9, 2.4, 2.0]}}}, "fastest_reaction_by_r²SCAN+rVV10_at_250_C": {"equation": "O–H* + SiMe₃(NMe₂) → O–SiMe₃* + HNMe₂", "doubts": ["Some of these results are doubtful; see the notes after them."], "sort": "exchange of its NMe₂ with the face's O–H", "lengths_at_its_top_Å": {"O–H, parting": 2.16, "H–N, forming": 1.02, "Si–O, forming": 1.93}, "reaction_energy_with_the_by_product_in_the_gas_eV": {"r²SCAN+rVV10": -0.99, "rev-vdW-DF2": -0.92, "optB88-vdW": -1.02, "HSE06-D3(BJ)": -1.01, "ωB97M-V": -1.0, "spread": "0.10 eV (10%)"}, "desorption_barrier_of_the_by_product_eV": {"r²SCAN+rVV10": 0.51, "rev-vdW-DF2": 0.47, "optB88-vdW": 0.66, "HSE06-D3(BJ)": 0.54, "ωB97M-V": 0.54, "spread": "0.19 eV (37%)"}, "vibrations": "calculated", "log10_prefactor_per_second_at_250_C": 12.1, "notes_on_the_results": {"doubts": ["An approximate top stands in for its transition state, so its rate is rough.", "Its top is a saddle that a separate search of ours found, and wasn't converged again here."]}}}}, "inhibitor_layers": {"H-terminated Si(110)": {"no_layer": "No layer was built, since by r²SCAN+rVV10 the whole molecule leaves within a second even at 100 °C, and no reaction that was found would leave a lasting product within an hour at 1 kPa and up to 400 °C."}, "SiO₂": {"form": "a layer of SiC₃H₉ from SiMe₃(NMe₂), held by Si–O bonds, in place of some of the face's H (SiMe₃(NMe₂) + H* → SiC₃H₉* + C₂H₇N)", "molecules_in_the_cell": 4, "molecules_per_nm2": 2.8, "height_Å": 3.1, "bonds_to_the_face": {"Si–O": {"for_each_molecule": 1.0, "mean_Å": 1.67}}, "share_of_the_face_hidden_from_above": 0.79, "widest_opening_from_above_Å": 3.2, "widest_opening_with_one_missing_Å": 5.1, "face's_protons_left_in_the_cell": {"O–H": 2}, "energy_of_adding_the_first_eV": {"r²SCAN+rVV10": -1.06, "rev-vdW-DF2": -0.97, "optB88-vdW": -1.11, "HSE06-D3(BJ)": -1.12, "ωB97M-V": -1.06, "spread": "0.15 eV (14%)"}, "loss_by_heat": {"equation": "C₃H₉OSi* + H* → C₃H₁₀OSi", "doubts": ["Some of these results are doubtful; see the notes after them."], "reaction_energy_with_the_by_product_in_the_gas_eV": {"r²SCAN+rVV10": 2.16, "rev-vdW-DF2": 1.95, "optB88-vdW": 2.21, "HSE06-D3(BJ)": 2.31, "ωB97M-V": 2.17, "spread": "0.36 eV (17%)"}, "vibrations": "calculated and estimated", "log10_rate_per_molecule_per_second": {"r²SCAN+rVV10": [-5.6, -1.4], "rev-vdW-DF2": [-3.7, -0.4, 1.9], "optB88-vdW": [-6.0, -1.5, 1.2], "HSE06-D3(BJ)": [-7.2, -2.5, 0.2], "ωB97M-V": [-5.7, -1.7, 0.8]}, "notes_on_the_results": {"doubts": ["Its top has no imaginary vibration among the atoms that were moved, so it's very flat, or needs more of the face to move.", "A path with a saddle 0.28 eV lower was passed over, for its poorer product or its other stages.", "The step C₃H₉OSi* + H* → C₃H₁₀OSi uses up a cell's 2 remaining acidic H, so by itself it can take at most 2 of its 4 molecules, and only thins the layer.", "The layer is crowded, in that its weakest molecule gains 0.4 eV less than a lone one in r²SCAN+rVV10. Any one molecule's loss can relieve that, so a fast loss may only thin the layer."]}}, "loss_by_H₂": {"equation": "C₃H₉Si* + H₂ → C₃H₁₀Si + H*", "doubts": ["Some of these results are doubtful; see the notes after them."], "reaction_energy_with_the_by_product_in_the_gas_eV": {"rev-vdW-DF2": 1.13, "optB88-vdW": 1.4, "HSE06-D3(BJ)": 1.21, "ωB97M-V": 1.29}, "vibrations": "calculated", "log10_rate_per_molecule_per_second": {"rev-vdW-DF2": [-24.9, -19.4, -15.7], "optB88-vdW": [-25.6, -20.0, -16.1], "HSE06-D3(BJ)": [-25.7, -16.2], "ωB97M-V": [-27.4, -21.4, -17.4]}, "notes_on_the_results": {"doubts": ["The layer is crowded, in that its weakest molecule gains 0.4 eV less than a lone one in r²SCAN+rVV10. Any one molecule's loss can relieve that, so a fast loss may only thin the layer."]}}}}, "precursor_on_a_full_layer": {"SiO₂": {"note": "These take the layer as given, though r²SCAN+rVV10 doesn't show it to stay at 350 °C.", "cell": "1.45 nm², with 149 atoms in the slab and its layer, 1×1 k-points and a cutoff of 540 eV", "not_searched": ["No attack on the inhibitor was searched, since none of the usual sorts suits it and this precursor."], "whole_molecule": {"held_by": "no bond or hydrogen bond, going by distances", "shortest_distances_Å": {"its O to the face's Si": 3.42}, "height_of_its_Ru_above_the_undisturbed_layer's_highest_heavy_atom_Å": 1.5, "bader_charge_of_the_bound_molecule_e": -0.02, "binding_energy_eV": {"r²SCAN+rVV10": -0.53, "rev-vdW-DF2": -0.45, "optB88-vdW": -0.72, "HSE06-D3(BJ)": -0.57, "ωB97M-V": -0.59, "spread": "0.27 eV (51%)"}, "vibrations": "estimated", "desorption": {"log10_rate_constant_per_second": {"r²SCAN+rVV10": [12.6, "at once", "at once"], "rev-vdW-DF2": ["at once", "at once", "at once"], "optB88-vdW": [10.3, 11.7, 12.6], "HSE06-D3(BJ)": [12.1, "at once", "at once"], "ωB97M-V": [11.8, 12.9, "at once"]}}}, "other_reactions": [{"equation": "O–H* + Ru(tmm)(CO)₃ → O–Ru(CO)₃(tmm·H)*", "doubts": ["Some of these results are doubtful; see the notes after them."], "r²SCAN+rVV10": {"reaction_energy_eV": 1.49}, "notes_on_the_results": {"doubts": ["At 250 °C its product mostly falls back.", "Its saddle wasn't followed down to the reactants and the products."]}}]}}, "precursor_on_a_layer_with_one_molecule_missing": {"SiO₂": {"note": "These take the layer as given, though r²SCAN+rVV10 doesn't show it to stay at 350 °C.", "cell": "1.45 nm², with 137 atoms in the slab and its layer, 1×1 k-points and a cutoff of 540 eV", "not_searched": ["No attack on the inhibitor was searched, since none of the usual sorts suits it and this precursor."], "whole_molecule": {"held_by": "no bond or hydrogen bond, going by distances", "shortest_distances_Å": {"its H to the face's Si": 3.04}, "height_of_its_Ru_above_the_undisturbed_layer's_highest_heavy_atom_Å": 0.5, "bader_charge_of_the_bound_molecule_e": -0.01, "binding_energy_eV": {"r²SCAN+rVV10": -0.66, "rev-vdW-DF2": -0.52, "optB88-vdW": -0.85, "HSE06-D3(BJ)": -0.64, "ωB97M-V": -0.72, "spread": "0.33 eV (50%)"}, "vibrations": "estimated", "desorption": {"log10_prefactor_per_second_at_250_C": 17.6, "log10_rate_constant_per_second": {"r²SCAN+rVV10": [11.0, 12.3, "at once"], "rev-vdW-DF2": [12.6, "at once", "at once"], "optB88-vdW": [8.8, 10.5, 11.6], "HSE06-D3(BJ)": [12.4, "at once"], "ωB97M-V": [10.4, 11.8, 12.7]}}}, "fastest_reaction_by_r²SCAN+rVV10_at_250_C": {"equation": "O–H* + Ru(tmm)(CO)₃ → O–Ru(CO)₃(tmm·H)*", "doubts": ["Some of these results are doubtful; see the notes after them."], "sort": "addition of the face's O–H to its tmm ligand and its Ru", "lengths_at_its_top_Å": {"O–H, parting": 1.6, "H–C, forming": 1.22, "Ru–O, forming": 3.1}, "reaction_energy_eV": {"rev-vdW-DF2": 0.03, "optB88-vdW": -0.38, "HSE06-D3(BJ)": -0.05, "ωB97M-V": -0.35}, "vibrations": "estimated", "notes_on_the_results": {"doubts": ["By r²SCAN+rVV10 at 250 °C its product mostly falls back, so its rate rests on the assumed further step, and would be higher if that is quicker."]}}, "other_reactions": [{"equation": "Ru(tmm)(CO)₃ → Ru(tmm)(CO)₂* + CO"}]}}, "comparison": {"about": "These are calculated steps on ideal slabs, and no forecast of whether or where a film grows, even where the methods agree. A rule that we built on such steps called 22 of 50 published cases of selective deposition rightly (44%), where always saying “no selectivity” gets 25. What follows comes from the same states as the rates above. The precursor's uptake is how often an empty site gains it for at least a second. Where the bound molecule stays that long, every collision is assumed to count, less any that a calculated saddle before that state turns back. Otherwise it's the collisions times the chance of its likeliest reaction that leaves its central atom there. It has a range where a product can fall back or carry that atom off, or where the whole molecule, if it ignored its neighbours, would fill most sites but leaves within a second, as the further step that uses that state up takes a second or no time. Where r²SCAN+rVV10 has a by-product leave within that second, its calculated exit is the further step, and gives no range. By our own criterion the inhibitor stays where a lone molecule takes the layer's form within 100 s at 100 Pa, and then can't return to the gas within a second. A form that loses an H to a metal, or an acidic one to a bare metallic nitride's N or a metal's adsorbed O (whose hop to the metal is assumed), stays instead unless it's over 0.2 eV uphill in free energy, with that H adsorbed or gone as H₂ at 0.1 Pa, and always where we lack the H's energy. The layer is then taken to be complete, unless heat removes one of its molecules, or takes one over the top of a scission on a metal (other than a β hydrogen's), within a second, which may only thin it, and the precursor then has no rate. Nor has it where a form that wouldn't last crosses such a top, or loses one of two fragments other than H, sooner than it returns to the gas. Otherwise, where no form stays the surface is taken to be clean, though a few molecules may still break there, and where only another form does, whose layer wasn't calculated, the precursor has no rate. A layer is full by our own cut-off on what a further molecule gains, and a missing molecule's site is as it was before the inhibitor came. Further bonds, cross-links and reactions of a molecule's leftover ligands are left out, and only a few sorts of loss were searched. A form that has given off a by-product is assumed not to return, though on a hydroxylated oxide it might, by taking a neighbouring OH's proton.", "the_inhibitor's_fate": {"H-terminated Si(110)": {"r²SCAN+rVV10": ["reacts too slowly to stay", "reacts too slowly to stay", "reacts too slowly to stay"], "rev-vdW-DF2": ["reacts too slowly to stay", "reacts too slowly to stay", "reacts too slowly to stay"], "optB88-vdW": ["reacts too slowly to stay", "reacts too slowly to stay", "reacts too slowly to stay"], "HSE06-D3(BJ)": ["reacts too slowly to stay", "reacts too slowly to stay", "reacts too slowly to stay"], "ωB97M-V": ["reacts too slowly to stay", "reacts too slowly to stay", "reacts too slowly to stay"]}, "SiO₂": {"r²SCAN+rVV10": ["stays", "stays", "is thinned by heat"], "rev-vdW-DF2": ["stays", "stays", "is thinned by heat"], "optB88-vdW": ["stays", "stays", "is thinned by heat"], "HSE06-D3(BJ)": ["stays", "stays", "is thinned by heat"], "ωB97M-V": ["stays", "stays", "is thinned by heat"]}}, "log10_of_the_precursor's_uptake_on_H-terminated Si(110)_over_that_on_SiO₂": {"without the inhibitor": {"r²SCAN+rVV10": [-11.7, -8.3, "-7.3 to -4.7"], "rev-vdW-DF2": [-10.3, "-8.0 to -6.3", "-6.6 to -3.1"], "optB88-vdW": [-13.1, "-10.3 to -8.6", "-8.4 to -4.9"], "HSE06-D3(BJ)": [-11.3, "-8.8 to -7.3", "-7.0 to -3.7"], "ωB97M-V": [-12.4, -9.3, "-7.8 to -5.6"], "spread": [2.8, 3.0, 2.5]}}, "at_250_C": {"the inhibitor": "By r²SCAN+rVV10, on H-terminated Si(110) the inhibitor reacts too slowly to stay, and on SiO₂ it stays. On SiO₂ the inhibitor's own barrier is rough, as its top is no saddle. On SiO₂ heat removes a better-held molecule of the layer in very roughly 10^1 s (C₃H₉OSi* + H* → C₃H₁₀OSi, +2.2 eV), but that uses up the acidic H, and so only thins it. What that leaves can differ from the calculated gap. On SiO₂ one more molecule would still lower the free energy, by about 0.5 eV. On SiO₂ our full layer is denser than most measured trimethylsilyl layers on silica, so a real one may block far less.", "without the inhibitor": "By r²SCAN+rVV10, on H-terminated Si(110) the precursor is taken up by reacting (Si–H* + Ru(tmm)(CO)₃ → Si–Ru(CO)₃(tmm·H)*), at under 10^-10 s⁻¹. On H-terminated Si(110) the top is no saddle, so the rate is rough. On SiO₂ the precursor is taken up by reacting (O–H* + Ru(tmm)(CO)₃ → O–Ru(CO)₃(tmm·H)*), at about 10^-4 s⁻¹. Its calculated uptake is at least tenfold faster on SiO₂ by all 5 methods."}}}